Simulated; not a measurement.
{"material": "P-6m2 MoC(10-11) on P6₃/mmc PtSb(10-10)", "family": "joints between two conductors", "design": {"substrate": "PtSb", "film": "MoC", "fit": 1}, "method": "One abrupt interface between two stoichiometric slabs in vacuum, at 0 K, with the film strained to the substrate. Indices are on the axes of each space group's standard setting. Each crystal was relaxed beforehand in r²SCAN+rVV10 in VASP. The learned potential PET-MAD ranked its faces and endings, and with D3 chose the arrangement, and but for magnetic metals and some other magnets set the film's thinning and inner displacements and each slab's far face, which DFT holds as they are. r²SCAN+rVV10 in our DFT code (PAW, 480 eV, dipole correction) relaxed up to 6 Å on each side of the interface, and the same atoms of each slab alone, for up to three pairs of endings. The values are those of the pair with the highest work of separation less the cost of its two cuts, which is the potential's less what the bare slabs gain in DFT.", "check_against_measurements": {"summary": "The works were compared with published values for 30 pairs. The 6 pairs of solid elements, whose values rest on estimated surface energies, were 0.27 J/m² off (root mean square), but the 24 of a metal on a carbide, nitride or boride, mostly measured as liquid drops and then raised by 28% (the median by which the solid metals' calculated surface energies exceed their liquids' measured surface tensions), were 1.3 J/m² too high on average, and their differences hardly beat predicting none (1.15 against 1.26 J/m²). The work functions of 41 faces, nearly all of elements, were 0.31 eV off, and 0.11 eV too low on average. Works between other compounds, and the distance, are unchecked. About a fifth of the library was added after this comparison: most of its magnets, ordered alloys and semimetals, every crystal of over 24 atoms, and those with Pr, Nd or a noble gas.", "properties": {"work of separation": {"bar": "missed, with an error in a change of 1.18 J/m², against a bar of 0.45 and 1.44 for predicting no change", "least_change_taken_as_resolved": "1.45 J/m²"}, "contact potential": {"bar": "missed, with an error in a change of 0.41 eV, against a bar of 0.30 and 0.82 for predicting no change", "least_change_taken_as_resolved": "0.45 eV"}}}, "warnings": ["Nothing tests how far the two crystals would react in time, or whether this interface could be grown. Other faces, endings or oxygen contents can give very different values."], "substrate": {"formula": "PtSb", "space_group": "P6_3/mmc", "lattice_lengths_A": [4.16, 4.16, 5.52], "face": "(10-10)", "cells_in_the_ending": 1, "outer_planes_before_relaxing": "Sb, Pt₂ at 1.2 Å, Sb at 2.4 Å", "on_the_relaxed_bare_face": "each element's outermost atom lies at a depth of 0.0 Å for Sb and 1.2 Å for Pt", "bare_work_function_eV": 4.64}, "film": {"formula": "MoC", "space_group": "P-6m2", "lattice_lengths_A": [2.909, 2.909, 2.82], "face": "(10-11)", "cells_in_the_ending": 1, "outer_planes_before_relaxing": "Mo, C at 0.3 Å, Mo at 1.9 Å, C at 2.2 Å", "on_the_relaxed_bare_face": "each element's outermost atom lies at a depth of 0.0 Å for Mo and 0.2 Å for C", "note": "The lattice lengths are the unstrained crystal's, and the bare levels the strained film's.", "bare_work_function_eV": 4.01}, "fit": "4 cells of MoC(10-11) on 2 of PtSb(10-10), with [11-2-3] along [1-210], in 45.9 Å² and 88 atoms; the film is strained by +3.0% and +1.4% in the plane and −1.5% along its normal", "values": {"work_of_separation_J_per_m2": 1.96, "shortest_distance_across_A": 2.24, "contact_potential_eV": -0.63}, "standard_errors": {}, "definitions": {"work_of_separation_J_per_m2": "The energy to part the interface into two relaxed slabs, with the film still strained.", "shortest_distance_across_A": "The shortest distance between an atom of the substrate and one of the film.", "contact_potential_eV": "The film's work function less the substrate's, on the bare faces that join."}, "search": ["the learned potential PET-MAD, with D3's dispersion, relaxed 32 placings, and has a work of separation of 2.00 J/m² for this one", "PtSb ends, before relaxing and in one cell of its face, in Sb, Pt₂ at 1.2 Å, Sb at 2.4 Å", "MoC ends, before relaxing and in one cell of its face, in Mo, C at 0.3 Å, Mo at 1.9 Å, C at 2.2 Å"], "other_endings": [], "bonding": "shortest distance across 2.24 Å (C–Sb, the film's atom first); contacts within 1.17 times their covalent radii and 0.7 Å of both atoms' shortest: C–Sb 2.2 per nm² at 2.24 Å, Mo–Sb 6.5 per nm² at 2.67–2.77 Å, Mo–Pt 6.5 per nm² at 2.94–3.30 Å", "structure": {"cell_A": [[4.16, 0.0, 0.0], [0.0, 11.041, 0.0], [0.0, 0.0, 40.32]], "symbols": "Sb Pt Pt Sb Sb Pt Pt Sb Sb Pt Pt Sb Sb Pt Pt Sb Sb Pt Pt Sb Sb Pt Pt Sb Sb Pt Pt Sb Sb Pt Pt Sb C Mo C Mo C Mo C Mo C Mo C Mo C Mo C Mo C Mo C Mo C Mo C Mo C Mo C Mo C Mo C Mo C Mo C Mo C Mo C Mo C Mo C Mo C Mo C Mo C Mo C Mo C Mo C Mo", "substrate_atoms": 32, "positions_from_the_learned_potential_A": [[0.0, 1.38, 7.1], [2.07, 0.01, 8.32], [2.08, 2.75, 8.31], [4.16, 4.14, 9.36], [2.08, 1.38, 10.64], [4.16, 11.04, 11.8], [4.16, 2.76, 11.81], [2.08, 4.14, 12.99], [0.0, 1.38, 14.19], [2.1, 11.03, 15.37], [2.06, 2.76, 15.35], [4.15, 4.15, 16.54], [2.07, 1.32, 17.74], [0.09, 0.02, 19.01], [4.1, 2.72, 18.82], [2.02, 3.96, 19.86], [0.0, 6.9, 7.1], [2.07, 5.53, 8.32], [2.08, 8.27, 8.31], [4.16, 9.66, 9.36], [2.08, 6.9, 10.64], [4.16, 5.52, 11.8], [4.16, 8.28, 11.81], [2.08, 9.66, 12.99], [0.0, 6.9, 14.19], [2.07, 5.52, 15.42], [2.09, 8.27, 15.39], [0.02, 9.64, 16.59], [2.11, 6.89, 17.81], [4.12, 5.54, 18.95], [0.07, 8.26, 18.94], [2.17, 9.72, 20.05], [3.7, 9.22, 33.22], [2.79, 7.3, 32.97], [1.75, 8.48, 31.44], [3.84, 9.27, 31.16], [3.88, 7.71, 29.6], [1.83, 8.51, 29.29], [1.9, 6.96, 27.77], [3.99, 7.75, 27.45], [3.01, 8.95, 25.92], [1.99, 6.99, 25.62], [1.01, 8.21, 24.07], [3.08, 8.98, 23.74], [3.13, 7.42, 22.31], [2.1, 5.56, 22.0], [2.66, 0.94, 33.22], [1.75, 10.06, 32.97], [0.71, 0.2, 31.44], [2.8, 0.99, 31.16], [2.84, 10.47, 29.6], [0.79, 0.23, 29.29], [0.86, 9.72, 27.77], [2.95, 10.51, 27.45], [1.97, 0.68, 25.92], [0.95, 9.75, 25.61], [4.14, 10.95, 24.07], [2.05, 0.71, 23.75], [2.07, 10.19, 22.25], [1.04, 8.1, 21.97], [1.62, 3.7, 33.22], [0.71, 1.78, 32.97], [3.83, 2.96, 31.44], [1.76, 3.75, 31.16], [1.8, 2.19, 29.6], [3.91, 2.99, 29.29], [3.98, 1.44, 27.77], [1.91, 2.23, 27.45], [0.93, 3.43, 25.93], [4.07, 1.47, 25.62], [3.09, 2.69, 24.09], [1.01, 3.47, 23.75], [1.06, 1.9, 22.29], [0.01, 0.05, 21.96], [0.58, 6.46, 33.22], [3.83, 4.54, 32.97], [2.79, 5.72, 31.44], [0.72, 6.51, 31.16], [0.76, 4.95, 29.6], [2.87, 5.75, 29.29], [2.94, 4.2, 27.77], [0.87, 4.99, 27.45], [4.05, 6.19, 25.94], [3.03, 4.23, 25.63], [2.05, 5.42, 24.09], [4.12, 6.2, 23.78], [0.02, 4.68, 22.3], [3.19, 2.63, 21.99]], "relaxed_positions_A": [[0.0, 1.38, 7.1], [2.07, 0.01, 8.32], [2.08, 2.75, 8.31], [4.16, 4.14, 9.36], [2.08, 1.38, 10.64], [4.16, 11.04, 11.8], [4.16, 2.76, 11.81], [2.08, 4.14, 12.99], [0.0, 1.38, 14.19], [2.09, 11.03, 15.37], [2.08, 2.76, 15.38], [4.16, 4.18, 16.58], [2.07, 1.31, 17.75], [0.14, -0.01, 19.05], [4.08, 2.69, 18.83], [2.0, 3.94, 19.88], [0.0, 6.9, 7.1], [2.07, 5.53, 8.32], [2.08, 8.27, 8.31], [4.16, 9.66, 9.36], [2.08, 6.9, 10.64], [4.16, 5.52, 11.8], [4.16, 8.28, 11.81], [2.08, 9.66, 12.99], [0.0, 6.9, 14.19], [2.08, 5.52, 15.44], [2.09, 8.26, 15.41], [0.01, 9.64, 16.59], [2.14, 6.89, 17.86], [4.16, 5.56, 19.01], [0.11, 8.27, 18.97], [2.23, 9.73, 20.09], [3.71, 9.23, 33.27], [2.8, 7.31, 33.02], [1.76, 8.49, 31.49], [3.85, 9.28, 31.21], [3.89, 7.71, 29.65], [1.84, 8.51, 29.34], [1.9, 6.96, 27.81], [3.99, 7.75, 27.5], [2.99, 8.95, 25.95], [1.97, 6.99, 25.66], [0.97, 8.2, 24.09], [3.05, 8.98, 23.77], [3.07, 7.42, 22.33], [2.07, 5.54, 22.02], [2.67, 0.95, 33.27], [1.76, 10.07, 33.02], [0.72, 0.2, 31.49], [2.81, 1.0, 31.21], [2.85, 10.47, 29.65], [0.8, 0.23, 29.34], [0.86, 9.72, 27.81], [2.95, 10.51, 27.5], [1.96, 0.67, 25.95], [0.93, 9.75, 25.65], [4.12, 10.95, 24.09], [2.04, 0.7, 23.79], [2.05, 10.19, 22.28], [1.01, 8.12, 21.98], [1.63, 3.71, 33.27], [0.72, 1.79, 33.02], [3.84, 2.96, 31.49], [1.77, 3.76, 31.21], [1.81, 2.19, 29.65], [3.92, 2.99, 29.34], [3.98, 1.44, 27.81], [1.91, 2.23, 27.5], [0.92, 3.43, 25.95], [4.06, 1.47, 25.65], [3.08, 2.68, 24.1], [0.99, 3.46, 23.78], [1.06, 1.89, 22.31], [0.02, 0.03, 21.98], [0.59, 6.47, 33.27], [3.84, 4.55, 33.02], [2.8, 5.72, 31.49], [0.73, 6.52, 31.21], [0.77, 4.95, 29.65], [2.88, 5.75, 29.34], [2.94, 4.2, 27.81], [0.87, 4.99, 27.5], [4.03, 6.2, 25.96], [3.01, 4.23, 25.66], [2.03, 5.42, 24.11], [4.09, 6.21, 23.8], [-0.02, 4.65, 22.32], [3.19, 2.63, 22.01]], "largest_force_eV_per_A": 0.045}, "run_times": ["structure search with the learned potential PET-MAD and D3 (88 atoms): 121 s on 16 vCPUs (AMD EPYC).", "r²SCAN+rVV10 relaxation of a slab in our DFT code, 3 runs (32 to 88 atoms): 91 to 210 s each on 16 vCPUs (AMD EPYC, Intel Xeon).", "r²SCAN+rVV10 single point of a slab in our DFT code, 3 runs (32 to 88 atoms): 60 to 156 s each on 16 vCPUs (AMD EPYC)."]}